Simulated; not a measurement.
{"formula": "ThOTe", "space_group": "P4/nmm", "property": "lattice thermal conductivity", "of": {"temperature_K": 600}, "method": {"name": "the phonons' Boltzmann equation with three-phonon, four-phonon and isotope scattering, and wave-like tunnelling between branches, on forces from r²SCAN+rVV10", "program": "The DFT code, phono3py 4.13 and FourPhonon 1.3, with our own scripts for the force constants", "known_error": "In our test of r²SCAN near 300 K on 44 crystals that are bonded in three dimensions, it lay typically 13% above single crystals' measured values and 50% above polycrystals', and one in ten was off by a factor of 2."}, "notes": ["The conductivity is a mean over directions, for the perfect lattice as it is at 0 K, whether or not that survives to this temperature.", "The force constants were fitted to the forces in 108 randomly displaced supercells, with Born charges found by perturbation theory with r²SCAN.", "The strongest bonds set the cubic forces' share, which says little of a loosely held atom.", "The carriers' medians are weighted by the heat that each mode carries, and that of the free path needn't be the product of the other two. These medians follow whichever modes still carry the heat, so more scattering can raise them.", "The carriers' speed along a direction is only its part that way, and the figures that name no direction are of the mean.", "Branches are counted from the lowest at each wavevector.", "The phonons' mesh has 2,025 wavevectors, and a listed mode's share of the heat is that of all its equivalent wavevectors together. The modes nearest Γ also stand for the longer waves that the mesh misses, so their shares, and those of the lowest frequencies, depend on the mesh.", "Tunnelling between branches is in the conductivity, and is left out of the shares of the heat and of the medians.", "Wavevectors q are in the reciprocal axes of the conventional cell.", "The vibrations are calculated without spin–orbit coupling, which can shift them with such heavy atoms.", "The remaining notes are on the crystal's structure and ground state.", "The ground state's two gaps alone don't show whether spin–orbit coupling has inverted the bands.", "With spin–orbit coupling a gap in r²SCAN+rVV10 is usually too narrow, unless the bands are inverted, so it needn't be nearer the real one than the gap without."], "caution": "The crystal's structure or ground state is in some doubt; see the notes after the results.", "values": {"conductivity_W_per_m_K": 2.6, "conductivity_by_axis_W_per_m_K": {"a": 3.3, "b": 3.3, "c": 1.2}, "isotopically_pure_conductivity_W_per_m_K": 2.6, "conductivity_in_100_nm_grains_W_per_m_K": 2.2, "conductivity_by_axis_within_one_100_nm_grain_W_per_m_K": {"a": 2.8, "b": 2.8, "c": 1.0}, "frequency_below_which_heat_is_carried_in_100_nm_grains_cm-1": {"50%": 78, "90%": 300}, "percent_of_heat_by_the_lowest_three_branches_in_100_nm_grains": 53, "lattice_thermal_diffusivity_mm2_per_s": 1.4, "isochoric_heat_capacity_MJ_per_m3_K": 1.86, "heat_carriers": {"median_free_path_nm": 7.1, "median_speed_km_per_s": 2.1, "median_lifetime_ps": 4.6, "percent_of_heat_capacity_that_carries_half_the_heat": 4.1}, "heat_carriers_along_the_best_direction": {"median_speed_km_per_s": 1.7, "median_lifetime_ps": 4.5, "percent_of_heat_capacity_that_carries_half_the_heat": 2.5}, "heat_carriers_along_the_worst_direction": {"median_speed_km_per_s": 1.1, "median_lifetime_ps": 5.2, "percent_of_heat_capacity_that_carries_half_the_heat": 1.1}, "frequency_below_which_heat_is_carried_cm-1": {"50%": 65, "90%": 283}, "percent_of_heat_by_frequency_cm-1": {"0 to 50": 37, "50 to 100": 28, "100 to 150": 23, "150 to 200": 1, "200 to 250": 0, "250 to 300": 3, "300 to 350": 3, "350 to 400": 2, "over 400": 3}, "percent_of_heat_by_branch": {"1": 17, "2": 21, "3": 22, "4": 2, "5": 5, "6": 6, "7 to 18": 28}, "modes_that_carry_the_most_heat": [{"branch": 3, "at": "q = (1/15, 0, 0)", "equivalent_wavevectors": 4, "frequency_cm-1": 24, "speed_km_per_s": 4.3, "lifetime_ps": 39, "percent_of_heat": 3.7}, {"branch": 3, "at": "q = (1/15, 1/15, 0)", "equivalent_wavevectors": 4, "frequency_cm-1": 36, "speed_km_per_s": 4.5, "lifetime_ps": 20, "percent_of_heat": 1.7}, {"branch": 3, "at": "q = (1/15, 0, 1/9)", "equivalent_wavevectors": 8, "frequency_cm-1": 31, "speed_km_per_s": 4.2, "lifetime_ps": 12, "percent_of_heat": 1.7}, {"branch": 2, "at": "q = (1/15, 0, 0)", "equivalent_wavevectors": 4, "frequency_cm-1": 16, "speed_km_per_s": 3.0, "lifetime_ps": 36, "percent_of_heat": 1.6}, {"branch": 3, "at": "q = (1/15, 1/15, 1/9)", "equivalent_wavevectors": 8, "frequency_cm-1": 41, "speed_km_per_s": 4.2, "lifetime_ps": 11, "percent_of_heat": 1.5}, {"branch": 1, "at": "q = (1/15, 0, 0)", "equivalent_wavevectors": 4, "frequency_cm-1": 15, "speed_km_per_s": 2.7, "lifetime_ps": 33, "percent_of_heat": 1.2}, {"branch": 2, "at": "q = (1/15, 0, 1/9)", "equivalent_wavevectors": 8, "frequency_cm-1": 21, "speed_km_per_s": 2.8, "lifetime_ps": 19, "percent_of_heat": 1.2}, {"branch": 3, "at": "q = (2/15, 1/15, 1/9)", "equivalent_wavevectors": 16, "frequency_cm-1": 57, "speed_km_per_s": 3.7, "lifetime_ps": 6.8, "percent_of_heat": 1.2}], "heat_capacity_weighted_anharmonic_linewidth_percent_of_frequency": 3.9, "cubic_forces_at_classical_thermal_displacements_percent_of_harmonic": 18, "four_phonon_percent_of_heat_carrying_phonons_scattering": 12, "tunnelling_percent_of_conductivity": 7}, "structure": {"origin_choice": 2, "cell": {"a": 4.129, "c": 7.642}, "sites": [["Th", "2c", 0.25, 0.25, 0.1674], ["O", "2a", 0.75, 0.25, 0], ["Te", "2c", 0.25, 0.25, 0.6383]], "relaxed_in": "r²SCAN+rVV10", "starting_structure": "a measured one from the Crystallography Open Database"}, "ground_state": {"method": "r²SCAN+rVV10", "program": "dft", "energy_above_hull_meV_per_atom": 0, "magnetic_order": "none"}, "notes_on_the_results": {"notes": ["The conductivity would be 16% higher without four-phonon scattering, and 2% lower in the relaxation-time approximation.", "Our own correction for the longest sound waves, which phono3py's mesh samples poorly, gives 7% of the conductivity.", "The grains' walls are taken to scatter every phonon. The conductivity in grains includes 0.17 W/(m K) of tunnelling, which was calculated again with the walls' scattering added to the modes' widths. The values by axis within one grain include tunnelling.", "Tunnelling isn't calculated again for the mean values without four-phonon scattering and with one isotope of each element, but is held at 0.18 W/(m K).", "By the fitted force constants, the lowest optical mode at Γ is 84 cm⁻¹, moving the atoms mostly perpendicular to c, with 72% of its kinetic energy on Th and 28% on Te; and the lowest mode of the waves that double the cell, at Z, is 44 cm⁻¹, moving the atoms mostly along c, with 73% of its kinetic energy on Th and 22% on Te. A mode can be low because its atoms are heavy, so these shares needn't show which atom is held most loosely.", "A separate calculation of its harmonic spectrum, by frozen waves, found no imaginary mode at its own wavevectors.", "The remaining notes are on the crystal's structure and ground state.", "An estimate puts this formula's other structure higher. It rests on a stored DFT result in the DFT code's r²SCAN, shifted by a fit to the scale of the DFT code's r²SCAN+rVV10. Only the shift depends on a structure that a learned potential relaxed.", "At its size, the gap in r²SCAN+rVV10 is typically 20 to 40% too narrow, by our tests, and can be under half the real one."]}, "run_times": {"this_property": ["Drawing of randomly displaced supercells: 1 s on 4 vCPUs (AMD EPYC).", "r²SCAN+rVV10 single point, 90 runs: from 14 s (18 atoms, 12 k-points) to 33 s (30 atoms, 2×2×2 k-mesh) on 4 vCPUs (AMD EPYC), summing to 35 min.", "r²SCAN+rVV10 single point, 22 runs: from 9 s (30 atoms, 12 k-points) to 24 s (30 atoms, 3×3×3 k-mesh) on 16 vCPUs (AMD EPYC), summing to 4.8 min.", "r²SCAN DFPT permittivity and Born charges with their ground state (6 atoms, 294 k-points, 1,183-point k-mesh for the density and further k-points of its own for the field's response): 30 s on 16 vCPUs (AMD EPYC).", "phono3py and FourPhonon, phonon Boltzmann transport with three-phonon scattering and randomly sampled four-phonon processes, after a fit of force constants to given forces (6 atoms, 2,025 three-phonon q-points): 3.7 min on 16 vCPUs (AMD EPYC).", "Together these used 4.8 vCPU-hours."]}}